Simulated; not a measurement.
{"formula": "Fr2S2", "space_group": "Immm", "property": "lattice thermal conductivity", "of": {"temperature_K": 300}, "method": {"name": "the phonons' Boltzmann equation by relaxation times, with three-phonon and isotope scattering, and wave-like tunnelling between branches, on forces from r²SCAN+rVV10", "program": "The DFT code and phono3py 4.13, with our own scripts for the force constants", "known_error": "In our tests near 300 K, some in PBEsol, crystals that were too anharmonic for this method or had imaginary modes came out at 0.3 to 4 times the measured value."}, "notes": ["Fr is taken as one isotope, and the defects that radioactive decay leaves in a real crystal, which lower its conductivity, are left out.", "Wavevectors q are in the reciprocal axes of the conventional cell.", "The vibrations are calculated without spin–orbit coupling, which can shift them with such heavy atoms.", "The remaining notes are on the crystal's structure and ground state.", "Nearly all the compounds of Fr from which the hull is built are copies of like elements' compounds, so a missing competing phase is likelier than usual.", "The gap in r²SCAN+rVV10 is typically 20 to 30% too narrow, by our tests."], "caution": "Some of these results are doubtful; see the notes after them.", "structure": {"cell": {"a": 5.124, "b": 7.603, "c": 8.94}, "sites": [["Fr", "4i", 0, 0, 0.2556], ["S", "4g", 0, 0.361, 0]], "relaxed_in": "r²SCAN+rVV10", "starting_structure": "a guess, made by putting other elements into another crystal's structure, with its cell estimated from like compounds, by learned potentials and a fit to DFT's volumes"}, "values": {"conductivity_W_per_m_K": null}, "ground_state": {"method": "r²SCAN+rVV10", "program": "dft", "energy_above_hull_meV_per_atom": 9, "magnetic_order": "none"}, "notes_on_the_results": {"notes": ["The conductivity isn't settled, since the fitted force constants give imaginary phonons, among them a long sound wave of 2i cm⁻¹ at q = (1/13, 0, 0) (in the Brillouin zone of Immm), moving the atoms mostly along c, with 87% of its kinetic energy on Fr and 13% on S, which may be the fit's error or a real instability.", "With the imaginary modes simply left out, phono3py gives 1.0 W/(m K) at 300 K, as a mean over directions, with principal values from 0.84 to 1.4. That is by relaxation times and tunnelling, and without four-phonon scattering. It may be far off, and counts as no value. In our test in DFT, five real crystals with modes of up to 110i cm⁻¹ came out at 0.3 to 1.9 times their measured conductivities.", "In its harmonic spectrum, by frozen waves, a mode at Γ or on the zone's boundary is too soft, beside the calculation's noise, to be sure of its frequency or that it's real.", "The remaining notes are on the crystal's structure and ground state.", "The crystal lies 9 meV per atom above another structure of this formula, one built by analogy with a form of NaS, in space group P6_3/mmc."]}, "run_times": {"this_property": ["Drawing of randomly displaced supercells: 1 s on 4 vCPUs (AMD EPYC).", "r²SCAN+rVV10 single point, 86 runs: from 33 s (20 atoms, 12 k-points) to 2.6 min (32 atoms, 16 k-points) on 16 vCPUs, summing to 97 min.", "r²SCAN+rVV10 single point, 46 runs: from 1.7 min (16 atoms, 9 k-points) to 4.8 min (24 atoms, 6 k-points) on 4 vCPUs (Intel Xeon), summing to 2.0 h.", "r²SCAN DFPT permittivity and Born charges with their ground state (4 atoms, 96 k-points, 384-point k-mesh for the field's response in a reduced basis, 896-point k-mesh for the sum of the electric susceptibility): 5.0 min on 4 vCPUs (Intel Xeon).", "phono3py, harmonic phonons, after a fit of force constants to given forces (4 atoms, 4,114 q-points): 12 s on 16 vCPUs (AMD EPYC).", "phono3py, phonon Boltzmann transport by relaxation times with three-phonon scattering, after a fit of force constants to given forces (4 atoms, 4,114 q-points): 5.0 min on 16 vCPUs (AMD EPYC).", "Together these used 36 vCPU-hours."]}}